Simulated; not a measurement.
{"formula": "Ca3Ta3WN8", "space_group": "R-3m", "property": "relaxed structure and formation energy", "method": {"name": "r²SCAN", "program": "dft", "known_error": "On compounds other than oxides and halides in our tests, it missed measured formation enthalpies by 0.06 eV per atom and volumes by 1.6% on average. Its competing phases and elements may have used any of our builds. Put on one zero, their energies agreed within 0.13 meV per atom in nine of ten, but about one magnetic run in fifty ended in another state."}, "notes": ["A learned potential took the relaxation's first steps, and DFT finished it. No distortion of lower symmetry was looked for, except any that an order of spins or orbitals brings, so the crystal may be unstable against one.", "The values with spin–orbit coupling rest on a further run, with no atom moved. All the others leave it out.", "The hull is built from a list of measured and predicted phases of these elements, in the same method. Most of those were relaxed by a learned potential and then loosely by DFT, which in a few left the potential's cell as it was.", "In our tests the cohesive energies of 22 transition metals missed by 0.4 eV per atom on average, and a compound carries its elements' errors in proportion.", "The states at the Fermi level are averaged over about 0.1 eV.", "A label such as N1 counts that element's sites, in the structure's order.", "The formation energy is relative to fcc Ca, bcc Ta, bcc W and N₂ molecules.", "Our list of phases has no other structure of this formula, so none was compared."], "values": {"formation_energy_eV_per_atom": -1.233, "energy_above_hull_meV_per_atom": 95, "cohesive_energy_eV_per_atom": 6.33, "band_gap_eV": 0.0, "states_at_fermi_level_per_eV_per_atom": 0.39, "unenhanced_sommerfeld_coefficient_mJ_per_K2_per_mol_of_atoms": 0.92, "density_g_per_cm3": 8.51, "volume_Å3_per_atom": 12.47, "magnetic_order": "none", "formation_energy_with_spin_orbit_eV_per_atom": -1.225, "band_gap_with_spin_orbit_eV": 0.0, "states_at_fermi_level_with_spin_orbit_per_eV_per_atom": 0.39, "dimensions_of_bonding": 3, "is_polar": false, "nearest_neighbours_Å": {"W–N": 2.1, "Ta–N": 2.13, "Ca–N": 2.4}, "neighbours": {"Ca": "6 N (2 at 2.40 and 4 at 2.44 Å) [CaN₆ octahedron, angles 77 to 103°]", "Ta": "6 N (4 at 2.13 and 2 at 2.16 Å), 4 Ta at 3.10 Å and 2 W at 3.10 Å [TaN₆ octahedron, angles 85 to 95°]", "W": "6 N at 2.10 Å and 6 Ta at 3.10 Å [WN₆ octahedron, angles 86 to 94°]", "N1": "3 Ta at 2.16 Å and 3 Ca at 2.40 Å", "N2": "1 W at 2.10 Å, 2 Ta at 2.13 Å and 2 Ca at 2.44 Å"}, "shortest_distances_of_other_pairs_Å": {"Ca–Ca": 3.1, "Ca–Ta": 3.33, "Ca–W": 3.33}, "lowest_mixture_of_other_formulas": [{"formula": "CaTa2N4", "space_group": "Cmcm", "share_of_atoms": 0.467, "formation_energy_eV_per_atom": -1.394, "structure_is_from": "OQMD"}, {"formula": "CaWN2", "space_group": "P6_3/mmc", "share_of_atoms": 0.267, "formation_energy_eV_per_atom": -1.093, "structure_is_from": "our own calculations"}, {"formula": "Ca2TaN3", "space_group": "Cmc2_1", "share_of_atoms": 0.2, "formation_energy_eV_per_atom": -1.48, "structure_is_by_analogy": true}, {"formula": "TaN", "space_group": "P-62m", "share_of_atoms": 0.067, "formation_energy_eV_per_atom": -1.359, "structure_is_from": "the Materials Project"}], "energy_above_that_mixture_meV_per_atom": 95}, "structure": {"cell": {"a": 6.204, "c": 16.841}, "sites": [["Ca", "9d", 0.5, 0, 0.5], ["Ta", "9e", 0.5, 0, 0], ["W", "3a", 0, 0, 0], ["N", "6c", 0, 0, 0.2618], ["N", "18h", 0.1641, 0.8359, 0.0673]], "relaxed_in": "r²SCAN", "before_relaxation": {"source": "a calculated one from the Alexandria database", "space_group": "R-3m", "cell": {"a": 6.237, "c": 16.949}, "sites": [["Ca", "9d", 0.5, 0, 0.5], ["Ta", "9e", 0.5, 0, 0], ["W", "3a", 0, 0, 0], ["N", "6c", 0, 0, 0.2617], ["N", "18h", 0.1645, 0.8355, 0.0678]]}}, "notes_on_the_results": {"notes": ["Through its 6 N, Ca shares edges with 4 Ca, 4 Ta and 2 W, and corners with 6 Ta. Through its 6 N, Ta shares edges with 4 Ca, 4 Ta and 2 W, and corners with 6 Ca. Through its 6 N, W shares edges with 6 Ca and 6 Ta.", "No lower state came from starting with parallel or opposed spins. The first, coarse run had moments, which died in the relaxation."]}, "run_times": {"relaxation_and_ground_state": ["The learned potential PET-MAD, first guess at the structure, which DFT may not use (15 atoms): 11 s on 4 vCPUs (AMD EPYC).", "r²SCAN single point, 6 runs (15 atoms): from 11 s (6×6×6 k-mesh, light settings) to 20 s (6×6×6 k-mesh, spin-polarised, light settings) on 4 vCPUs, summing to 1.7 min.", "r²SCAN single point, 3 runs (30 atoms, 108 k-points, spin-polarised, light settings): 11 to 26 s each on 16 vCPUs (AMD EPYC), summing to 60 s.", "r²SCAN relaxation, 2 runs (15 atoms, 6×6×6 k-mesh, spin-polarised, 6 steps): 16 to 17 s each on 16 vCPUs (AMD EPYC).", "r²SCAN single point with band energies (15 atoms, 320 k-points, bands at 162 k-points): 16 s on 16 vCPUs (AMD EPYC).", "r²SCAN single point with density of states (15 atoms, 100 k-points, 800-point k-mesh for the density of states): 9 s on 16 vCPUs (AMD EPYC).", "r²SCAN+SOC single point with density of states (15 atoms, 100 k-points, 800-point k-mesh for the density of states): 23 s on 16 vCPUs (AMD EPYC).", "Together these used 45 vCPU-minutes."]}}